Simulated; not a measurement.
{"formula": "CrIr8", "space_group": "I4/mmm", "property": "optical response and colour of a metal", "method": {"name": "r²SCAN", "program": "dft", "known_error": "In our tests on 21 metals, its reflectance near 633 nm missed the measured one by 4 percentage points in the median, but by 19 to 28 in copper, TiN and AuAl₂, and in an earlier test by 38 in VN."}, "notes": ["The spectrum is that of independent particles, without local fields or spin–orbit coupling. The free electrons' damping isn't calculated, but taken as 0.1 eV. The transitions between bands are smeared by 0.1 eV, and their lifetimes, which would smooth peaks and dips, are left out.", "A reflectance is a flat surface's at normal incidence, and the colour is that of its mirror reflection in daylight. They and ε are means over polarisations. The film is free-standing and has that mean ε, and the sunlight is AM1.5G. The sphere is far smaller than the wavelength, and a value for a range is a mean over photon energy.", "These are the figures of the magnetic order that is given, and can change much with that order. The plasma energy and colour can be far off if the moments are false.", "The lowest plasmon is taken as the first energy at which ε₁ rises through zero with an ε₂ under 2, or under 5 if that zero is sharp.", "The remaining notes are on the crystal's structure and ground state.", "r²SCAN puts the magnetic metals Cr, Fe and Co too low in energy beside many of their compounds, so one that has been made can seem unstable, most of all where that element is among its competing phases.", "r²SCAN can give a metal moments that are too large, or that the real one lacks, and can choose the wrong order."], "values": {"unscreened_plasma_energy_of_free_electrons_eV": 7.21, "least_unscreened_plasma_energy_over_polarisations_eV": 6.98, "polarisation_of_plasmon_and_onset": "none, as they are those of the mean ε", "lowest_plasmon_eV": null, "interband_onset_eV": null, "reflectance_percent": {"450 nm": 72, "550 nm": 72, "633 nm": 71, "650 nm": 70}, "permittivity_at_633_nm": {"ε1": -13, "ε2": 44}, "interband_ε2": {"0.5 eV": 146, "0.75 eV": 80, "1 eV": 58, "1.25 eV": 44, "1.5 eV": 38, "2 eV": 43, "3 eV": 22, "5 eV": 7.3}, "plasmonic_quality_−ε1/ε2_at_633_nm": 0.3, "colour_CIELAB": {"L*": 88, "a*": 0, "b*": 0, "C*": 0}, "sunlight_absorbed_by_an_opaque_piece_percent": 24, "daylight_through_a_10_nm_film_percent": 9, "width_of_hyperbolic_range_eV": 0.0, "absorption_of_a_small_sphere_in_water_um2_per_um3": {"400 to 700 nm": 7.2, "700 to 1350 nm": 2.5}, "mean_interband_ε2_from_800_to_2500_nm": 65}, "structure": {"cell": {"a": 8.122, "c": 3.822}, "sites": [["Cr", "2a", 0, 0, 0], ["Ir", "8h", 0.3368, 0.3368, 0], ["Ir", "8i", 0.3308, 0, 0]], "relaxed_in": "r²SCAN", "starting_structure": "a calculated one, made by putting other elements into a structure from the Materials Project or the Crystallography Open Database and relaxing it with the learned potential PET-OMat"}, "ground_state": {"method": "r²SCAN", "program": "dft", "energy_above_hull_meV_per_atom": 33, "magnetic_order": "ferrimagnetic"}, "notes_on_the_results": {"notes": ["The free electrons' plasma energy is 7.21 eV (7.0 across c and 7.7 along c). The mean ε₁ first rises through zero at 8.37 eV, but with an ε₂ of 3.5 that is too damped to count as a plasmon. With such a loss a zero counts only if its width is under a fifth of its energy, and this one's width is 4.27 eV. The mean ε has no plasmon up to 24 eV.", "The mean ε₂ of the transitions between bands is already over 1 at 0.3 eV, the lowest energy that is looked at, so no onset is given.", "At 633 nm, depending on the polarisation, it reflects 70% across c and 72% along c, a contrast of 2 points.", "The absorption of a small sphere of it in water has no strong, clear peak between 0.5 and 5 eV, but rises to 44 μm² per μm³ by 5 eV. The sphere's plasmon needs ε₁ near −3.5 and a small ε₂."]}, "run_times": {"this_property": ["r²SCAN single point with independent-particle optics (9 atoms, 1,280 k-points, 640-point k-mesh for the optics, 163 bands, k·p interpolation between the k-points, spin-polarised): 98 s on 16 vCPUs (AMD EPYC)."]}}